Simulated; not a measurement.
{"formula": "B2AsP", "space_group": "I-42d", "property": "surface energy and band edges", "of": {"face": "(0 0 1)", "termination": "half a plane of B, with AsP at 1.16 Å beneath it as cut"}, "method": {"name": "r²SCAN on a slab, with HSE06 for the band edges that are marked so", "program": "dft", "known_error": "In our tests on ten faces, ionisation energies were on average 0.4 eV off in HSE06 and 0.8 in r²SCAN, and up to 1.1 and 1.7 too low (MgO), and seven faces' affinities 0.3 and 0.4 eV off on average, and up to 0.9 and 1.2; the surface energy is untested."}, "notes": ["The band edges are the crystal's own, and leave out the face's states in the gap.", "The cut leaves half of one plane on each side, and a face that ends in a whole plane can have very different values.", "The cut breaks 9.2 B–As (2.07 Å) and 9.2 B–P (1.97 Å) bonds per nm², for the two new faces together.", "The slab is bare and stoichiometric. A learned potential (PET-OMat) chose its cut and starting positions, from which r²SCAN relaxed it, with its middle held. A reconstruction may have been missed.", "The remaining notes are on the crystal's structure and ground state.", "The gap in r²SCAN is typically 20 to 30% too narrow, by our tests."], "caution": "Some of these results are doubtful; see the notes after them.", "values": {"surface_energy_J_per_m2": 2.02, "ionisation_energy_eV": 5.04, "electron_affinity_eV": 3.68, "ionisation_energy_hse06_eV": 5.27, "electron_affinity_hse06_eV": 3.4, "gap_at_face_eV": 0.63, "empty_surface_states_below_conduction_bottom_eV": 0.73, "tensile_surface_stress_averaged_over_directions_N_per_m": 2.2, "outer_atoms_move_out_from_slab_middle_A": {"B": -0.57}}, "structure": {"cell": {"a": 4.659, "c": 9.305}, "sites": [["B", "8d", 0.2684, 0.25, 0.125], ["As", "4a", 0, 0, 0], ["P", "4b", 0, 0, 0.5]], "relaxed_in": "r²SCAN", "starting_structure": "a calculated one from the Alexandria database", "slab": {"atoms": 80, "thickness_A": 23.3, "surface_cell": {"a": 4.66, "b": 9.32, "gamma": 90.0}}}, "ground_state": {"method": "r²SCAN", "program": "dft", "energy_above_hull_meV_per_atom": 17, "magnetic_order": "none"}, "notes_on_the_results": {"notes": ["Relaxing forms new B–B bonds of 1.70 Å.", "It moves B atoms by up to 1.2 Å, so the values are of a face that has rearranged, and may no longer end as it was cut."]}, "run_times": {"this_property": ["The learned potential PET-OMat, first guess at the structure, which DFT may not use (8 atoms): 8 s on 4 vCPUs (AMD EPYC).", "The learned potential PET-OMat, screening and relaxations of candidate slabs, 4 runs (at most 128 atoms): from 21 s (1 face) to 3.7 min (13 faces) on 16 vCPUs (Intel Xeon), summing to 5.4 min.", "r²SCAN relaxation in a fixed cell, 2 runs (cell with vacuum): 28 s (32 atoms, 9 k-points, 5 steps) and 2.8 min (48 atoms, 8 k-points, 8 steps) on 4 vCPUs (Intel Xeon).", "r²SCAN relaxation in a fixed cell, 9 runs (cell with vacuum): from 17 s (24 atoms, 12 k-points, 8 steps) to 98 s (40 atoms, 56 k-points, 7 steps) on 16 vCPUs, summing to 7.8 min.", "r²SCAN single point, 13 runs: from 9 s (8 atoms, 150 k-points) to 3.2 min (16 atoms, 1,120 k-points) on 4 vCPUs, summing to 10 min.", "r²SCAN single point, 19 runs: from 11 s (24 atoms, 20 k-points, cell with vacuum) to 3.3 min (80 atoms, 70 k-points, cell with vacuum) on 16 vCPUs (AMD EPYC), summing to 17 min.", "r²SCAN single point with band energies, 4 runs (cell with vacuum): from 79 s (48 atoms, 25 k-points, bands at 38 k-points) to 2.7 min (80 atoms, 20 k-points, bands at 29 k-points) on 16 vCPUs (AMD EPYC), summing to 7.5 min.", "r²SCAN single point with band energies, 2 runs (8 atoms, bands at 1 k-point): 6 s (147 k-points) and 6 s (75 k-points) on 4 vCPUs (AMD EPYC).", "HSE06 single point with band energies (8 atoms, 147 k-points, bands at 4 k-points): 21 s on 16 vCPUs (AMD EPYC).", "HSE06 single point, 5 runs (cell with vacuum): from 3.8 min (32 atoms, 9 k-points) to 30 min (48 atoms, 8 k-points) on 16 vCPUs (AMD EPYC), summing to 54 min.", "Together these used 25 vCPU-hours.", "These runs were for 6 cuts of its faces together."]}}